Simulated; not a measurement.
{"compound": "Fe(C10H14O2)(CO)3", "formula": "C13H14FeO5", "g_per_mol": 306.1, "ligands_with_charges_guessed_from_their_bond_lengths": {"C10H14O2": "CC(=O)OC1=CCC(C)(C)C=C1, bound by 4 C", "CO": "[C-]#[O+], bound by 1 C"}, "crystal": "The start is a measured structure (at 100 K, Romanski et al., 2012, doi:10.1039/c2dt30662j; COD 7020140). As it's used here, it's in P2_1/c and is made of molecules, with 4 C13H14FeO5 in a primitive cell.", "method": "Plane-wave PAW DFT in VASP 6.6.1, at 520 eV, without spin–orbit coupling. rev-vdW-DF2 relaxed the crystal, with its cell and in its starting symmetry unless a mode at Γ proved clearly unstable, and the free molecule. r²SCAN-D4, r²SCAN+rVV10 and, in all but the dearest crystals, PBE0-D4 are single points on those structures. The compound is taken to stay this crystal and to evaporate whole: melting, other crystal forms, the loss of a ligand and decomposition weren't calculated, so a value doesn't show that it can be sublimed. Each molecule is in a cube that keeps it over 9 Å from its images, with a dipole correction. The crystal's k-mesh is 2×2×2 for its energies, in a primitive cell of 9.6×10.2×14.0 Å, and repeats over at least 10.5 Å for its relaxation. PBE0's exact exchange is cut off at 7 Å in both phases. No larger or smaller molecule was tried in the vapour. Its vibrations weren't calculated, so it has no vapour pressure, and the crystal's stability is untested.", "known_errors": ["In a check against measurements, rev-vdW-DF2 met our marks for enthalpies and temperatures, but missed our mark for changes between like compounds. They're mostly halides, carbonyls, cyclopentadienyls and β-diketonates, with no amide or alkoxide. Some vibrations, single points and gases' shapes were redone after its first scores.", "On 69 measured crystals the enthalpy's mean error was 13% in rev-vdW-DF2, 13% in r²SCAN-D4, 19% in r²SCAN+rVV10 and 11% in PBE0-D4, with biases of +8%, +3%, +17% and +3%. Part of that is the measurements', as two of one compound differ by 13% on average, in the 39 that have several. In rev-vdW-DF2 the change between 92 like pairs was off by 14 kJ/mol (81% of its mean size), with the right sign in 40 of the 53 changes of 10 kJ/mol or more.", "On 29, the kelvins at which a measured pressure is reached were off by 8%, 12%, 8% and 12%, in that order of methods, and the pressures by a mean 1.0, 1.6, 1.0 and 1.7 powers of ten. For the 16 metal-organics, hypothetical packings included, log10 of the calculated pressure over the measured one averaged +1.2, +1.9, +0.1 and +2.4, and 9 M(acac)3's entropies of sublimation were 12 to 20% too high, which r²SCAN+rVV10's high enthalpies offset.", "Hypothetical packings were off by 24% in 25 enthalpies and 15% in 6 temperatures, in rev-vdW-DF2. The worst temperature, ZrBr4's, was off by -44%.", "A second DFT program, our DFT code, repeated 44 early crystals' static energies on the same structures. It differed by a mean 1.5% in r²SCAN+rVV10, but was always lower in rev-vdW-DF2: by 4 to 7% for compounds with carbon, and by up to 18% for halides.", "In small crystals, 680 eV (six tested) or finer grids (five) moved the static energies by 0.6% at most. Another 3 Å on the least vacuum and the mesh's least repeat (eleven) moved them by up to 0.3%, or 2% in SbI3. A larger cell for the vibrations moved six crystals' entropies by up to 1.6%, and their lowest optical modes by up to 7%, but in 39 whose first cell had forces of over 0.04 eV/Å it moved the entropy by up to 6%, and in 17 of those a low mode by 10 to 58%. ", "For a random 30 early molecules of over 35 atoms, a longer search of the gas's shapes, from another seed, gained at most 0.6 kJ/mol (0.3% of the static energy). "], "spin": {"net_unpaired_electrons": "0", "about": "No other spin of the crystal's own molecule was calculated."}, "sublimation": [{"change": "Fe(C10H14O2)(CO)3, crystal → Fe(C10H14O2)(CO)3, gas", "static_energy_kJ_per_mol": {"rev-vdW-DF2": 106.2, "r²SCAN-D4": 98.2, "r²SCAN+rVV10": 115.0, "PBE0-D4": 91.0, "range": "24.0 kJ/mol, 23% of their mean size"}, "enthalpy_at_298_K_kJ_per_mol_guessed_as_2RT_less": {"rev-vdW-DF2": 101.2, "r²SCAN-D4": 93.2, "r²SCAN+rVV10": 110.0, "PBE0-D4": 86.0, "range": "24.0 kJ/mol, 25% of their mean size"}}], "parts_of_the_first_static_energy_kJ_per_mol": {"parting_the_rigid_molecules_in_rev-vdW-DF2": 108.4, "their_relaxing_in_the_gas_in_rev-vdW-DF2": -2.2, "the_D4_term_of_r²SCAN-D4": 59.2, "the_D4_term_of_PBE0-D4": 98.1}, "in_rev-vdW-DF2": {"mean_bonds_Å": {"measured": {"Fe–C": 1.957}, "relaxed_crystal": {"Fe–C": 1.951}, "gas": {"Fe–C": 1.948}}, "crystal": {"density_g_per_cm3": 1.54, "short_contacts_between_molecules_Å": {"O···H": 2.35, "O···C": 3.04, "C···H": 2.79, "Fe···O": 3.79}, "space_group": "P2_1/c", "hall_symbol": "-P 2ybc", "cell_Å_and_degrees": [9.614, 13.979, 11.921, 90.0, 124.486, 90.0], "fractional_sites": "Fe 0.4136 0.2535 0.1992; O 0.1576 0.2980 0.9115; O 0.2577 0.3783 0.2964; O 0.6934 0.3742 0.2512; O 0.3682 0.9472 0.0323; O 0.2294 0.0720 0.0519; C 0.2592 0.2803 0.0256; C 0.3188 0.3292 0.2566; C 0.5821 0.3268 0.2323; C 0.2377 0.9903 0.9897; C 0.0648 0.9643 0.8710; C 0.7296 0.0358 0.4866; C 0.8583 0.1979 0.5200; C 0.6986 0.1206 0.2858; C 0.7090 0.1340 0.4193; C 0.5433 0.1782 0.3843; C 0.5209 0.1350 0.1616; C 0.3873 0.1324 0.2831; C 0.3805 0.1077 0.1649; H 0.0729 0.9100 0.8086; H 0.9930 0.9350 0.9097; H 0.9973 0.0281 0.8103; H 0.7231 0.0429 0.5756; H 0.8529 0.0039 0.5211; H 0.6295 0.9862 0.4139; H 0.9769 0.1664 0.5434; H 0.8683 0.2050 0.6166; H 0.8462 0.2700 0.4782; H 0.7835 0.1715 0.2816; H 0.7418 0.0483 0.2811; H 0.5492 0.2109 0.4705; H 0.5049 0.1296 0.0634; H 0.2802 0.1215 0.2902"}, "gas": {"Fe(C10H14O2)(CO)3": {"search": "The learned potential OrbMol-v2 relaxed 40 shaken starts, with any groups turned, and no other isomer tried. DFT relaxed the shape that it has in the crystal's start, and the potential's lowest. They ended within 0.3 kJ/mol.", "ligand_atoms_at_bonding_distance": "Fe has 7 C", "dipole_D": 2.76, "structure_Å": "Fe -0.587 0.774 0.402; O -2.598 1.017 2.525; O 0.807 3.334 0.681; O -2.458 1.513 -1.740; O 0.962 -2.654 -2.337; O -0.873 -1.578 -1.502; C -1.812 0.927 1.673; C 0.253 2.315 0.594; C -1.728 1.223 -0.883; C -0.227 -2.419 -2.397; C -1.208 -2.960 -3.395; C 2.764 -1.707 1.456; C 2.871 0.696 2.151; C 2.250 0.108 -0.242; C 2.146 -0.307 1.247; C 0.664 -0.389 1.624; C 0.900 0.061 -0.921; C -0.206 -1.199 0.816; C -0.036 -0.953 -0.565; H -0.701 -3.668 -4.058; H -2.043 -3.452 -2.876; H -1.634 -2.132 -3.980; H 2.604 -2.056 2.489; H 3.850 -1.681 1.272; H 2.316 -2.441 0.769; H 3.936 0.759 1.876; H 2.815 0.382 3.206; H 2.439 1.703 2.070; H 2.663 1.126 -0.331; H 2.944 -0.561 -0.785; H 0.468 -0.388 2.703; H 0.866 0.398 -1.962; H -0.970 -1.884 1.184"}}}, "run_times": ["r²SCAN single point on a molecule, to choose its spin, in VASP (33 atoms): 93 s on 16 vCPUs (AMD EPYC).", "rev-vdW-DF2 relaxation of a crystal and its cell in VASP (132 atoms): 3,897 s on 16 vCPUs (AMD EPYC).", "single points on a crystal, up to r²SCAN+rVV10, in VASP (132 atoms): 972 s on 16 vCPUs (AMD EPYC).", "single points on a crystal, up to PBE0, in VASP (132 atoms): 7,731 s on 32 vCPUs (AMD EPYC).", "rev-vdW-DF2 single point on a molecule in its crystal's shape, in VASP (33 atoms): 165 s on 16 vCPUs (AMD EPYC).", "a search of a molecule's shapes, with the learned potential OrbMol-v2 (33 atoms): 107 s on 8 vCPUs (Intel Xeon).", "rev-vdW-DF2 relaxation of a molecule in VASP, 2 runs (33 atoms): 1,678 to 1,738 s each on 16 vCPUs (Intel Xeon).", "single points on a molecule, up to r²SCAN+rVV10, in VASP (33 atoms): 440 s on 16 vCPUs (AMD EPYC).", "single points on a molecule, up to PBE0, in VASP (33 atoms): 289 s on 16 vCPUs (AMD EPYC)."]}